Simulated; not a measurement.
{"formula": "Fe4PtAl5", "space_group": "P4/mmm", "property": "magnetic moments under pressure", "method": {"name": "r²SCAN, from cells of slightly less and more volume with the shape and atoms relaxed, at 0 K", "program": "dft", "known_error": "In our tests of r²SCAN on three strongly magnetic metals, the net moment's fall with pressure was within 12% of the measured one in two of them, but three times too small in YFe₂, and in 29 crystals whose d ln m/d ln V was 1 or more, another meta-GGA found no magnetic order in half, and typically differed by a factor of two in the rest."}, "notes": ["The values leave out spin–orbit coupling.", "The remaining notes are on the crystal's structure and ground state.", "r²SCAN puts the magnetic metals Cr, Fe and Co too low in energy beside many of their compounds, so one that has been made can seem unstable, most of all where that element is among its competing phases.", "r²SCAN can give a metal moments that are too large, or that the real one lacks, and can choose the wrong order."], "values": {"log_moment_slope_with_log_volume": 2.61, "hydrostatic_bulk_modulus_GPa": 119}, "structure": {"cell": {"a": 2.988, "c": 14.219}, "sites": [["Fe", "2g", 0, 0, 0.2097], ["Fe", "2g", 0, 0, 0.4059], ["Pt", "1a", 0, 0, 0], ["Al", "1d", 0.5, 0.5, 0.5], ["Al", "2h", 0.5, 0.5, 0.1126], ["Al", "2h", 0.5, 0.5, 0.3035]], "relaxed_in": "r²SCAN", "starting_structure": "a calculated one from the Alexandria database"}, "ground_state": {"method": "r²SCAN", "program": "dft", "energy_above_hull_meV_per_atom": 91, "magnetic_order": "antiferromagnetic"}, "notes_on_the_results": {"notes": ["With 2% less and more volume (steps of 0.02 in ln V), and the shape and atoms relaxed, in the same magnetic order, the pressure changes by +2.48 and −2.28 GPa, which is a bulk modulus of 119 GPa. Each 1% of volume changes a by 0.44% and c by 0.13%.", "The integral of the spin density's size, which is 0.89 μB per atom, changes by −5.52% when squeezed and by +4.93% when stretched, so d ln m/d ln V is 2.61."]}, "run_times": {"this_property": ["r²SCAN relaxation in a fixed cell, 7 runs (20 atoms, 392 k-points, spin-polarised): from 21 s (1 step) to 37 s (4 steps) on 16 vCPUs (AMD EPYC), summing to 3.5 min."]}}